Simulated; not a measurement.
{"formula": "CaLa2Fe3O9", "space_group": "Pnma", "property": "magnetic ordering temperature, exchange couplings and magnons", "method": {"name": "r²SCAN linear response, with a classical Monte Carlo", "program": "The DFT code and UppASD 6.0.2"}, "notes": ["These values belong to the calculated collinear order, which may well not be the real one, and another order would have others.", "The spins are turned slightly, with all the electrons free to relax, and the energy is mapped on E = −Σ J e·e over pairs of unit vectors, so a positive J favours parallel spins.", "The response leaves out the U with which the crystal was relaxed.", "The model leaves out anisotropy, which can hold a collinear order against a small gain.", "The Curie–Weiss temperature is much rougher than an ordering temperature, and can have the wrong sign where couplings compete.", "A coupling's neighbours are the number of such pairs that an atom of its first site has, on average.", "An element's sites are numbered as they come in the structure.", "The remaining notes are on the crystal's structure and ground state.", "In our tests on oxides, the gap in r²SCAN with a U missed measured ones by 0.5 eV on average, and was about as often too wide as too narrow.", "r²SCAN+U can choose the wrong magnetic order, or give one to a crystal that really has none."], "caution": "Some of these results are doubtful; see the notes after them.", "values": {"neel_temperature_K": null, "mean_field_temperature_K": null, "curie_weiss_temperature_K": -462, "model_keeps_the_order": false, "magnon_bandwidth_meV": null, "mean_spins_with_what_they_induce_μB": {"Fe1": 4.11, "Fe2": 4.61}, "chief_couplings": [{"pair": "Fe2–Fe2", "distance_Å": 3.84, "neighbours": 2, "spins": "opposed", "J_meV": -44.9}, {"pair": "Fe2–Fe2", "distance_Å": 3.84, "neighbours": 1, "spins": "opposed", "J_meV": -31.6}, {"pair": "Fe2–Fe2", "distance_Å": 3.9, "neighbours": 1, "spins": "opposed", "J_meV": -24.3}, {"pair": "Fe1–Fe1", "distance_Å": 3.87, "neighbours": 2, "spins": "parallel", "J_meV": 36.3}, {"pair": "Fe1–Fe1", "distance_Å": 7.74, "neighbours": 1, "spins": "parallel", "J_meV": -16.2}, {"pair": "Fe1–Fe1", "distance_Å": 7.74, "neighbours": 1, "spins": "parallel", "J_meV": 0.2}, {"pair": "Fe1–Fe2", "distance_Å": 3.91, "neighbours": 1, "spins": "opposed", "J_meV": -29.0}, {"pair": "Fe1–Fe2", "distance_Å": 3.91, "neighbours": 1, "spins": "parallel", "J_meV": 25.6}, {"pair": "Fe1–Fe2", "distance_Å": 3.94, "neighbours": 1, "spins": "opposed", "J_meV": -30.5}, {"pair": "Fe1–Fe2", "distance_Å": 3.94, "neighbours": 1, "spins": "parallel", "J_meV": 28.4}, {"pair": "Fe1–Fe2", "distance_Å": 5.49, "neighbours": 2, "spins": "opposed", "J_meV": -2.1}, {"pair": "Fe1–Fe2", "distance_Å": 5.49, "neighbours": 2, "spins": "parallel", "J_meV": -0.7}]}, "structure": {"cell": {"a": 16.58, "b": 7.74, "c": 5.49}, "sites": [["Ca", "4c", 0.153, 0.25, 0.0056], ["La", "4c", 0.3224, 0.25, 0.49], ["La", "4c", 0.4927, 0.25, 0.0045], ["Fe", "4a", 0, 0, 0], ["Fe", "8d", 0.1692, 0.0018, 0.4949], ["O", "4c", 0.0025, 0.25, 0.9386], ["O", "4c", 0.1695, 0.25, 0.5774], ["O", "4c", 0.3432, 0.25, 0.9262], ["O", "8d", 0.0707, 0.0334, 0.2738], ["O", "8d", 0.0909, 0.5355, 0.7794], ["O", "8d", 0.2371, 0.0435, 0.206]], "relaxed_in": "r²SCAN+U (U = 2.5 eV on Fe)", "starting_structure": "a calculated one from the Materials Project"}, "ground_state": {"method": "r²SCAN+U", "program": "dft", "energy_above_hull_meV_per_atom": 3, "magnetic_order": "antiferromagnetic"}, "notes_on_the_results": {"notes": ["In this calculation it is an insulator, with a gap of 0.26 eV. That is judged on a k-mesh, between whose points so narrow a gap may close. The moments on O1 (0.14 μB), O4 (0.14 μB) and O5 (0.12 μB) count as induced, and not as spins. Induced moments are by Hirshfeld's partitioning.", "All of one atom's couplings add up to: Fe1 +186, Fe2 +195 meV. In such a sum each counts as positive where it favours this order. The model fades them out between 7 and 14 Å, and each sum is of the faded ones, though the chief couplings are given whole. Pairs that the crystal's symmetry relates have different couplings in this order, which no Heisenberg model on a rigid lattice would give. One cause may be that the order strains the cell, so that the pairs' lengths differ from those listed by up to 0.02 Å. The couplings are therefore averaged for all but the magnons, and then add up to: Fe1 +54.2, Fe2 +129 meV. In the model, parallel spins lie 107 meV per spin above this order, with the structure held.", "Cooled in UppASD, the model ends in a spiral or canted state, 8.6 meV per spin below this order. That gain is 14.2% of the cooled state's energy. In that state the Fe2–Fe2 pairs at 7.81 Å that are parallel in this order have a mean cosine of −1.00, and the Fe2–Fe2 pairs at 7.89 Å that are parallel in this order have a mean cosine of −1.00.", "In a classical Monte Carlo (UppASD) the cooled state orders at 361 K, against 591 K in mean field. Since that state isn't the collinear order that was calculated, neither of its temperatures is given as a value. Couplings from small turns may not hold so far from the calculated order, so they suggest only that turning some spins would lower it.", "The response is on a k-mesh of 36 points, with a smearing of 0.05 eV.", "With the same couplings, quantum spins that all had one S would have mean-field and Curie–Weiss temperatures (S + 1)/S times as large as these classical ones. But the model's moments differ in size, and if the real spins do too, no such factor holds.", "For Cr, Mn, Fe and Ni, r²SCAN's couplings are usually too strong (judging by Alaei et al., arXiv:2504.15764). Classical spins order too low, which partly hides that in the temperature.", "The remaining notes are on the crystal's structure and ground state.", "In its magnetic order, a distortion shifts atoms by up to 0.06 Å, which is averaged out in the structure that is given."]}, "run_times": {"this_property": ["r²SCAN single point (60 atoms, 24 k-points, spin-polarised, light settings): 63 s on 16 vCPUs (AMD EPYC).", "r²SCAN single point with exchange couplings (60 atoms, 36 k-points, spin-polarised): 18 min on 16 vCPUs (Intel Xeon).", "UppASD, classical Heisenberg Monte Carlo temperature scan with the model's ground state and spin waves (12 spins and 1,140 couplings per cell, supercells of some thousands of spins): 7.1 min on 2 vCPUs (AMD EPYC).", "Together these used 5.4 vCPU-hours."]}}